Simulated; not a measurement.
{"formula": "Pt3CuZn6", "space_group": "P2_1/m", "property": "Bader charges", "method": {"name": "r²SCAN, with Bader's analysis of the density", "program": "our DFT code", "known_error": "In our tests on over 100 crystals, our DFT code's and VASP's mean charges of an element differed by 0.01 e in the median, and by about 0.3 e at most, in perchlorates, where our DFT code's match a calculation with all the electrons."}, "notes": ["Sites are numbered by element in the order of the structure's list, and are given only where an element's atoms differ by 0.05 e or more.", "A Bader charge is not an oxidation state: in a salt it's usually smaller, and in an alloy it also counts how the atoms share the space.", "Our own script averages the atoms' charges, and gives any maximum of the density on a bond between two like atoms of a non-metal or metalloid to those atoms.", "Electrons between the atoms, as in an electride, count as an atom's unless the density has a maximum there.", "The values leave out spin–orbit coupling."], "structure": {"cell": {"a": 7.167, "b": 4.406, "c": 9.319, "beta": 109.81}, "sites": [["Pt", "2e", 0.0796, 0.25, 0.2261], ["Pt", "2e", 0.3039, 0.25, 0.0254], ["Pt", "2e", 0.6782, 0.25, 0.6223], ["Cu", "2e", 0.8958, 0.25, 0.4329], ["Zn", "2e", 0.0852, 0.25, 0.7194], ["Zn", "2e", 0.2797, 0.25, 0.5256], ["Zn", "2e", 0.489, 0.25, 0.3284], ["Zn", "2e", 0.5016, 0.25, 0.8329], ["Zn", "2e", 0.6992, 0.25, 0.1379], ["Zn", "2e", 0.899, 0.25, 0.9262]], "relaxed_in": "r²SCAN", "starting_structure": "a calculated one from the Alexandria database"}, "values": {"mean_charges_e": {"Pt": -0.86, "Cu": -0.03, "Zn": 0.44}, "charges_of_unlike_sites_e": {"Pt1": -0.78, "Pt2": -0.96, "Pt3": -0.85, "Zn1": 0.39, "Zn2": 0.39, "Zn3": 0.46, "Zn4": 0.38, "Zn5": 0.42, "Zn6": 0.58}, "mean_basin_volumes_Å3": {"Pt": 19.1, "Cu": 12.6, "Zn": 11.4}}, "ground_state": {"method": "r²SCAN", "program": "our DFT code", "energy_above_hull_meV_per_atom": 52, "magnetic_order": "none"}, "run_times": {"this_property": ["Our DFT code, r²SCAN single point with Bader charges (20 atoms, 320 k-points): 72 s on 16 vCPUs (Intel Xeon)."]}}